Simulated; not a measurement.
{"step": "(CH3)2NNH2* → N(CH3)2* + NH2*", "covered_by": "Me-amd*, 4 in the cell, or 2.5 a nm²", "abbreviations": {"Me-amd": "N,N'-dimethylacetamidinate, C4H9N2"}, "face": "Rh(111)", "about": "Part of a network of reactions for the thermal atomic layer deposition of Rh on itself. The slab was cut from the crystal at rev-vdW-DF2's lattice (a = 3.811 Å), and is 6.6 Å thick, with its lowest 50% of atoms held. In rev-vdW-DF2's tests of this slab with Cl, CO and an adatom, a finer k-mesh than the energies' moved an energy of adsorption by up to 0.01 eV (0.6%), a wider cell (where the site was the same) by 0.04 eV (2.1%), and more held layers by 0.06 eV (3.0%), where the percentages are of those energies' mean size. The clean slab has no moment in rev-vdW-DF2, but r²SCAN+rVV10 has a magnetic state that is 3 meV an atom lower, which isn't used.", "method": "Plane-wave PAW DFT in our DFT code. rev-vdW-DF2 made the structures and vibrations, from starts that learned potentials proposed, and r²SCAN+rVV10, optB88-vdW and RPBE are single points on those structures. optB88-vdW is close kin to rev-vdW-DF2, so their agreement shows little. RPBE has no dispersion, so it binds large fragments too weakly, to the slab and to each other. A star marks what is adsorbed. Energies are electronic, with no zero-point energy unless they say so. PET-MAD ran with D3 dispersion. The slab is Rh100, with its lowest 50 atoms held, in a cell of 1.57 nm² by 25 Å, with a dipole correction. Its k-mesh is 2×2 shifted for structures and 3×3 for energies, which are extrapolated from a Gaussian smearing of 0.2 eV. Each energy had a search for lower electronic states. rev-vdW-DF2's also tested for a magnet, and the other methods have spin only where it found one. In a bond or a structure the slab's atoms are marked (s) and the layer's (l), and z is from the slab's highest atom under the layer alone. Atoms count as bonded within 1.22 times the sum of their covalent radii plus 0.1 Å, and hollows of different stacking aren't told apart. Wavenumbers are with the slab held still, so by the reduced mass the stretch of a bond to one of its atoms is too low, by up to about half where that atom is much the lighter. The layer is held still too, so the stretch of a heavy atom's bond to one of its light atoms can be several times too low. The layer's copies are spectators, and whatever the equation names is added to them. Every structure has that same count, which stay whole on the slab but are arranged anew, and its energy is taken against the layer alone, as its own search arranged it, which needn't be the lowest way. What is added can squeeze the spectators into the rest of a small cell, which can cost more than on a wide face at this coverage. Only a metal atom that is added, bare or in a complex, may bond to spectators, and not if one of its ligands is their like. Any other bond to one counts as another species, and so as another step. Whether such a layer would form, or last at a process's temperature, isn't tested here. Each reactant and product is at its lowest found, in a cell of its own with the whole layer.", "the_layer_alone_in_rev-vdW-DF2": {"copies_by_their_bonds": {"N to 1 Rh (×2)": 4}}, "search": "The learned potential PET-MAD began 18 scans and 40 guesses with the bonds half made, tried tops in 64 further arrangements of the spectators, and refined the lowest. DFT tried 3 of its lowest paths, and a lower one may exist. Moves between sites, of the spectators too, are taken to be faster than the step.", "known_errors": ["Against 15 barriers of small molecules on Ru, Rh, Ir and NiAl, derived from measurements (three are those of functionals that match molecular beams, one of them RPBE), the mean absolute error was 0.41 eV (46% of the mean size) in rev-vdW-DF2, 0.50 (55%) in r²SCAN+rVV10, 0.35 (39%) in optB88-vdW and 0.16 (18%) in RPBE. On average rev-vdW-DF2 put the 7 from the gas 0.56 eV (77%) too low, the 5 splittings on the surface 0.29 eV (31%) too low and the 3 recombinations 0.28 eV (22%) too high. In rev-vdW-DF2, 29 differences between them of over 0.2 eV (0.87 on average) were 58% off, and 86% had the right sign. So rev-vdW-DF2 missed our pass mark (0.2 eV and 25%, with differences under 50% off and 85% right in sign). RPBE met it. Trends between faces are barely tested. No measured case had a halogen, a precursor or a large ligand, or was on Mo or a silicide.", "That check is of clean faces. Among spectators only two values were checked, water's binding among O on Ru and CO's barrier to burning among O on Rh (with 0.44 of a layer, against the measured 0.5), and the mean absolute error was 0.18 eV (20% of the mean size) in rev-vdW-DF2, 0.33 (37%) in r²SCAN+rVV10, 0.18 (21%) in optB88-vdW and 0.27 (30%) in RPBE. These are too few for a pass.", "A lower arrangement may exist. A fragment that is no step's reactant has seldom had such a start.", "Of 161 random states and tops on covered faces, a search twice as long from another seed found one lower by over 0.1 eV for 29 (18%), by 1.12 eV at most, and only a higher one for 25. It found one for 1 of the 2 that had none.", "In 14 random cases with no spin in the narrower cells, VASP's r²SCAN+rVV10 gave the saddles' heights over their two ends within 0.008 eV of this program's on average (1.0% of their mean size), and 0.04 eV at worst."], "outcome": "The top is a saddle that was converged on DFT's forces, with a negative curvature along its mode. DFT relaxations from its two sides gave the structures before and after it. Those could stop at 0.05 eV/Å, so either may be a shelf and no true minimum.", "top_above_the_reactants_eV": {"covered": {"rev-vdW-DF2": 0.37, "r²SCAN+rVV10": 0.45, "optB88-vdW": 0.33, "RPBE": 0.44, "range": "0.12 eV, 30% of their mean size (0.12 eV without RPBE)"}, "clean": {"rev-vdW-DF2": 0.38, "r²SCAN+rVV10": 0.48, "optB88-vdW": 0.33, "RPBE": 0.33}}, "top_above_the_free_molecule_eV": {"covered": {"rev-vdW-DF2": -0.64, "r²SCAN+rVV10": -0.89, "optB88-vdW": -0.78, "RPBE": 1.5, "range": "2.39 eV, 251% of their mean size (0.25 eV without RPBE)", "signs": "differ, but only by RPBE's"}, "clean": {"rev-vdW-DF2": -1.32, "r²SCAN+rVV10": -1.5, "optB88-vdW": -1.4, "RPBE": -0.03}}, "rise_of_the_top_from_the_clean_face_eV": {"rev-vdW-DF2": 0.69, "r²SCAN+rVV10": 0.61, "optB88-vdW": 0.61, "RPBE": 1.54, "range": "0.93 eV, 108% of their mean size (0.08 eV without RPBE)", "signs": "agree"}, "rates": {"about": "By transition-state theory, at kT/h over the highest in free energy of the top and the two sides, with no tunnelling, diffusion or count of equivalent paths. Where two fragments meet, a constant is per site, and is to be multiplied by both coverages. The adsorbate's atoms vibrate harmonically on a rigid slab, with imaginary modes and those under 50 cm⁻¹ raised to that, which understates the entropy of what is loosely bound. They leave out the layer's own vibrations and the entropy of its arrangements. The products apart have no energy here, so no rise to them is counted.", "°C": [200, 300, 400], "forward": {"rev-vdW-DF2_zero_point_change_to_the_top_eV": -0.11, "rev-vdW-DF2_prefactor_over_the_top_at_300_°C_per_s": "9.8e+12", "log10_rate_constant_per_s": {"rev-vdW-DF2": [10.1, 10.7, 11.1], "r²SCAN+rVV10": [9.3, 10.0, 10.5], "optB88-vdW": [10.5, 11.0, 11.4], "RPBE": [9.3, 10.0, 10.6], "range": [1.2, 1.0, 0.9], "range_without_RPBE": [1.2, 1.0, 0.9]}}, "from_the_gas": {"about": "Of an ideal gas that is trapped at every collision, and then either leaves or takes this step, on 15 sites a nm². It assumes a free way to where the path begins, which may be a ready hole in the layer, so the real chance may be orders of magnitude lower.", "collisions_per_site_and_s_at_10_Pa": [10000.0, 9500.0, 8700.0], "log10_chance_per_collision_if_the_way_in_is_free": {"rev-vdW-DF2": [0.0, -0.1, -0.4], "r²SCAN+rVV10": [0.0, 0.0, 0.0], "optB88-vdW": [0.0, 0.0, 0.0], "RPBE": [-21.1, -18.2, -16.1], "range": [21.1, 18.2, 16.1], "range_without_RPBE": [0.0, 0.1, 0.4]}}}, "in_rev-vdW-DF2": {"apart": {"(CH3)2NNH2*": "N to 1 Rh (×2)", "NH2*": "N to 2 Rh"}, "along_the_path": {"before": {"eV_against_the_top_on_the_structures_mesh": -0.38, "parting_N5–N10_Å": 1.47, "bonded": "N to 1 Rh (×2)"}, "top": {"eV_against_the_top_on_the_structures_mesh": 0.0, "parting_N5–N10_Å": 2.0, "bonded": "N to 1 Rh (×2)"}, "after": {"eV_against_the_top_on_the_structures_mesh": -0.94, "parting_N5–N10_Å": 3.44, "bonded": "N to 1 Rh; N to 2 Rh"}}, "at_the_top": {"bonds_to_the_slab_Å": {"N5–Rh(s)": [2.03], "N10–Rh(s)": [1.96]}, "own_bonds_Å": {"C1–N5": 1.45, "N5–C6": 1.45}, "bader_charge_e": -0.1, "bader_charges_e": {"C1": 0.3, "N5": -0.75, "C6": 0.31, "N10": -0.78}, "work_function_eV": {"the_layer_alone": 3.09, "with_it": 2.85}, "wavenumbers_cm-1": "216i 112 117 163 211 227 265 286 307 358 486 506 571 716 772 889 1006 1050 1092 1157 1179 1357 1372 1383 1400 1406 1416 1431 2834 2852 2898 2938 2954 3001 3290 3415", "to_the_nearest_spectators_Å": ["H8–H(l) 2.13", "H7–C(l) 2.55", "H2–C(l) 2.67"], "structure_Å": "C1 0.00 0.00 2.86; H2 0.30 -0.93 2.35; H3 -1.10 0.00 2.94; H4 0.45 0.05 3.87; N5 0.41 1.13 2.05; C6 0.35 2.40 2.76; H7 0.95 3.15 2.21; H8 -0.68 2.77 2.79; H9 0.73 2.29 3.80; N10 2.40 0.94 1.91; H11 2.51 0.02 2.35; H12 2.74 1.68 2.53; Rh(s) 0.02 1.11 0.06; Rh(s) 2.70 1.08 -0.02; H(l) -2.54 2.22 3.67; C(l) 1.35 5.62 2.70; C(l) 1.27 -3.39 2.70"}}, "notes": ["Some of the clean face's values are from a cell of another width.", "In RPBE the reactant lies above the free molecule at this structure, so barriers and rates from that state mean little there."], "doubts": ["The barrier to getting through the layer from the gas has no estimate here, and may be what limits this step."], "run_times": ["a search for a fragment's layers with the learned potential PET-MAD (220 atoms): 6,507 s on 16 vCPUs (AMD EPYC).", "anneals by molecular dynamics, and relaxations with a learned potential, and not DFT (160 atoms): 91 s on one shared H100.", "relaxations with a learned potential, and not DFT (160 atoms): 2 s on one shared H100.", "rev-vdW-DF2 relaxation of a slab in our DFT code, 4 runs (160 atoms): 304 to 665 s each on 16 vCPUs (AMD EPYC).", "rev-vdW-DF2 single point on a slab in our DFT code, with a search for lower electronic states, 3 runs (160 to 172 atoms): 145 to 1,406 s each on 16 vCPUs (AMD EPYC, Intel Xeon).", "a search for a fragment's poses with the learned potential PET-MAD (112 atoms): 608 s on 16 vCPUs (AMD EPYC).", "a search for a step's saddles with the learned potential PET-MAD, 2 runs (112 to 172 atoms): 1,570 to 3,397 s each on 16 vCPUs (Intel Xeon).", "a search for a fragment's poses among spectators with the learned potential PET-MAD (172 atoms): 1,295 s on 16 vCPUs (Intel Xeon).", "rev-vdW-DF2 search for a saddle and its ends in our DFT code, with the learned potential PET-MAD choosing the steps (172 atoms): 8,624 s on 16 vCPUs (Intel Xeon).", "r²SCAN+rVV10 single point on a slab in our DFT code, with a search for lower electronic states, 2 runs (160 to 172 atoms): 426 to 583 s each on 16 vCPUs (AMD EPYC).", "optB88-vdW single point on a slab in our DFT code, with a search for lower electronic states, 2 runs (160 to 172 atoms): 121 to 123 s each on 16 vCPUs (AMD EPYC).", "RPBE single point on a slab in our DFT code, with a search for lower electronic states, 2 runs (160 to 172 atoms): 128 to 175 s each on 16 vCPUs (AMD EPYC, Intel Xeon).", "rev-vdW-DF2 force constants of an adsorbate by finite differences in our DFT code, 2 runs (172 atoms): 1,388 to 2,447 s each on 16 vCPUs (AMD EPYC, Intel Xeon)."]}